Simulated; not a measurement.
{"formula": "PO2", "space_group": "P2_1/m", "property": "relaxed structure and formation energy", "method": {"name": "r²SCAN+rVV10", "program": "dft", "known_error": "On layered crystals in our tests, it missed measured formation enthalpies by 0.08 eV per atom and volumes by 1.9% on average. Its competing phases and elements may have used any of our builds. Put on one zero, their energies agreed within 0.13 meV per atom in nine of ten, but about one magnetic run in fifty ended in another state."}, "notes": ["A learned potential took the relaxation's first steps, and DFT finished it. No distortion of lower symmetry was looked for, except any that an order of spins or orbitals brings, so the crystal may be unstable against one.", "The hull is built from a list of measured and predicted phases of these elements, in the same method. Most of those were relaxed by a learned potential and then loosely by DFT, which in a few left the potential's cell as it was.", "A label such as P1 counts that element's sites, in the structure's order.", "The formation energy is relative to black P (measured enthalpies usually start from red P or else from white P, which lies higher) and O₂ molecules.", "The gap in r²SCAN+rVV10 is typically 20 to 30% too narrow, by our tests."], "structure": {"cell": {"a": 4.483, "b": 6.414, "c": 5.027, "beta": 90.81}, "sites": [["P", "2e", 0.2179, 0.25, 0.3878], ["P", "2e", 0.7259, 0.25, 0.7736], ["O", "2e", 0.3794, 0.25, 0.6707], ["O", "2e", 0.8803, 0.25, 0.4737], ["O", "4f", 0.2857, 0.0567, 0.232]], "relaxed_in": "r²SCAN+rVV10", "before_relaxation": {"source": "a calculated one from the Alexandria database", "space_group": "P2_1/m", "cell": {"a": 4.589, "b": 6.528, "c": 5.569, "beta": 90.1}, "sites": [["P", "2e", 0.2217, 0.25, 0.3923], ["P", "2e", 0.7245, 0.25, 0.7444], ["O", "2e", 0.3862, 0.25, 0.6474], ["O", "2e", 0.8891, 0.25, 0.4764], ["O", "4f", 0.2837, 0.0576, 0.2502]]}}, "values": {"formation_energy_eV_per_atom": -1.918, "energy_above_hull_meV_per_atom": 101, "cohesive_energy_eV_per_atom": 5.0, "band_gap_eV": 5.13, "gap_is_direct": false, "least_direct_gap_eV": 5.2, "density_g_per_cm3": 2.89, "volume_Å3_per_atom": 12.05, "magnetic_order": "none", "dimensions_of_bonding": 2, "is_polar": false, "nearest_neighbours_Å": {"P–O": 1.5}, "neighbours": {"P1": "4 O (2 at 1.50, 1 at 1.58 and 1 at 1.59 Å)", "P2": "4 O (1 at 1.63, 1 at 1.67 and 2 at 1.97 Å, the nearest two 97° apart)", "O1": "2 P at 1.59 and 1.63 Å (135° apart)", "O2": "2 P at 1.58 and 1.67 Å (131° apart)", "O3": "2 P at 1.50 and 1.97 Å (146° apart)"}, "lowest_mixture_of_other_formulas": [{"formula": "P2O5", "space_group": "Pnma", "share_of_atoms": 0.933, "formation_energy_eV_per_atom": -2.163, "structure_is_from": "the Materials Project"}, {"formula": "P", "share_of_atoms": 0.067}], "energy_above_that_mixture_meV_per_atom": 101}, "measured": ["Measured on PO2 (phase not stated): density 2.537 g/cm³ (single crystal, 295.8 K).", "Measured on P2O4 (phase not stated): density 2.54 g/cm³ (294 K, orthorhombic)."], "notes_on_the_results": {"notes": ["Through its 4 O, each P shares corners with 4 P (P–O–P 131 to 146°).", "The strongest bonds, judged by their lengths, form layers, and the shortest contact between those is O–O at 3.12 Å.", "Another structure of this formula, one built by analogy in space group Pnma, lies 93 meV per atom below the crystal. That structure has a formation energy of −2.010 eV per atom and 12.0 Å³ per atom, and is listed with 24 atoms in its primitive cell. On its own mesh of k-points, that structure's gap is 5.7 eV in r²SCAN+rVV10.", "No moments survive from a start with parallel spins.", "The band gap is indirect, from a point near k = (0, 0.4, 0.5) to the zone-boundary point k = (0, 0, 0.5). The least direct gap lies at a point near k = (0, 0.38, 0.5). Here k is in the reciprocal axes of the conventional cell."]}, "run_times": {"relaxation_and_ground_state": ["The learned potential PET-MAD, first guess at the structure, which DFT may not use (12 atoms): 10 s on 4 vCPUs (AMD EPYC).", "r²SCAN+rVV10 single point (12 atoms, 60 k-points, spin-polarised): 12 s on 4 vCPUs (AMD EPYC).", "r²SCAN+rVV10 relaxation, 2 runs (12 atoms): 7 s (280 k-points, 2 steps) and 10 s (60 k-points, 11 steps) on 16 vCPUs (AMD EPYC).", "r²SCAN+rVV10 single point with band energies (12 atoms, 72 k-points, bands at 147 k-points): 6 s on 16 vCPUs (AMD EPYC).", "r²SCAN+rVV10 single point with band energies, 2 runs (12 atoms, 72 k-points): 9 s (bands at 30 k-points) and 9 s (bands at 20 k-points) on 4 vCPUs (AMD EPYC).", "Together these used 8.8 vCPU-minutes."]}}